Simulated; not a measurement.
{"material": "amorphous Hf₀.₇Ta₀.₃O₂.₁₅ on monolayer MoSe₂", "family": "amorphous insulators on monolayer channels", "design": {"channel": "MoSe2", "host": "Hf", "guest": "Ta", "share": 0.3, "nitrogen": 0}, "what": "one periodic stack of amorphous Hf₀.₇Ta₀.₃O₂.₁₅ and monolayer MoSe₂, with two interfaces", "formula": "Hf28Mo12Ta12H8O90Se24", "method": "A stack is periodic, with one perfect trigonal prismatic sheet of 12 formula units between the two faces of a film of the insulator. The film was melted and quenched alone by the learned potential PET-MAD, with every mass set to 25 u, and four hydrogens on each face, which extra anions balance (two H₂O in an oxide). Restraints kept it within 21 Å, the anions apart, and each hydrogen on an anion near its face. That potential, with D3's dispersion, laid the sheet on the film and set the stack's height. Then r²SCAN+rVV10 relaxed its atoms for up to about eight steps at Γ, and r²SCAN at one other k-point lined up the sheet and the film's middle by the potentials at their atoms. The insulator's edges are medians over 6 cells of the glass alone, which PET-MAD quenched and r²SCAN relaxed. They are from PBE0 with 1/ε∞ of exact exchange, in one snapshot of PET-MAD's zero-point and 300 K vibrations. The sheet is cut from the 2H crystal, as r²SCAN+rVV10 relaxes that. Its edges are the free sheet's in HSE06, each moved as spin–orbit coupling moves r²SCAN's. The code is our DFT code, but for the crystal, the spin–orbit shifts and the glass's ε∞, which are VASP's.", "check_against_measurements": {"summary": "This method failed its check, against 20 barriers for holes by photoemission on MoS₂ and WS₂ of one or more layers. A change of insulator was 1.31 eV off (root mean square), where 0.5 was allowed and predicting no change gives 1.28. The values were 1.0 eV off, and the worst, one each of TiO₂ and ZnO, 2.5 eV. Three changes of channel on silica were 0.95 eV off, against 0.57. Six conduction edges by internal photoemission were from 0.4 eV too low to 1.4 eV too high. These figures are from before hydrogen was tethered to the anions in the melt. The channel's gap, which the barrier for electrons subtracts, is unchecked, as are the density, the permittivity and the bonds.", "properties": {}}, "caveats": ["The barriers rest on the dipoles of the film's faces, which the potential and the assumed amount of hydrogen set, and the standard errors leave that out. The potential feels no long-range field, and nothing keeps a film unpolarised. So a stack's barriers are for the film's middle, between faces whose own can differ by 2 eV. An insulator that is grown on a sheet may meet it quite differently, and its screening of the sheet's gap isn't included.", "A stack has a gap if r²SCAN gives it over 0.3 eV at its one k-point. The others are averaged in, and the mean is unsound if they are the majority.", "By our own rule, a cell is partly crystallised if its cations' strongest Bragg peak is over half a perfect crystal's. Glassy ones have 0.15 to 0.4 of it, and some lie between.", "The hybrid's gaps of these glasses can miss those of real films by about 2 eV either way. Silica's is 9.9 eV against a measured 8.9 (Afanas'ev and Stesmans, 2000).", "The quick quench leaves defects in some films, such as molecules of water, or silicon with under four anions."], "this_stack": {"electron_barrier_ev": 0.801, "hole_barrier_ev": 3.165, "r2scan_gap_at_one_k_point_ev": 1.992}, "mean_of_all_stacks": {"electron_barrier_ev": 1.272, "hole_barrier_ev": 2.693, "percent_with_a_gap": 100.0}, "partly_crystallised": false, "strongest_bragg_peak_of_the_cations": 0.305, "closest_pair_across_without_hydrogen": {"atoms": "Se–O", "angstrom": 2.76}, "hydrogens_on_no_anion": 0, "oxygens_with_two_or_more_hydrogens": 1, "quench_ps": 13.8, "structure_from_learned_potential": {"lattice_angstrom": [[11.46, 0.0, 0.0], [-5.73, 9.924, 0.0], [0.0, 0.0, 25.418]], "sites_fractional": [["Mo", 0.2137, 0.7023, 0.0609], ["Se", 0.8814, 0.3717, 0.994], ["Se", 0.8793, 0.3687, 0.1246], ["Mo", 0.381, 0.0364, 0.0604], ["Se", 0.0481, 0.7032, 0.9955], ["Se", 0.0461, 0.7023, 0.1257], ["Mo", 0.2137, 0.2026, 0.06], ["Se", 0.8798, 0.868, 0.9951], ["Se", 0.8795, 0.8703, 0.1253], ["Mo", 0.3802, 0.5354, 0.0606], ["Se", 0.0476, 0.2029, 0.9946], ["Se", 0.0466, 0.2031, 0.1247], ["Mo", 0.5487, 0.869, 0.0616], ["Se", 0.2145, 0.5373, 0.9952], ["Se", 0.2123, 0.5346, 0.1255], ["Mo", 0.5469, 0.3698, 0.0596], ["Se", 0.2135, 0.0345, 0.9951], ["Se", 0.2136, 0.0363, 0.1253], ["Mo", 0.713, 0.7023, 0.0609], ["Se", 0.3795, 0.3693, 0.9949], ["Se", 0.38, 0.3685, 0.1251], ["Mo", 0.8808, 0.0365, 0.0595], ["Se", 0.5471, 0.7024, 0.9958], ["Se", 0.5465, 0.7012, 0.1265], ["Mo", 0.714, 0.2051, 0.0584], ["Se", 0.3837, 0.8689, 0.9977], ["Se", 0.3808, 0.8698, 0.1262], ["Mo", 0.8799, 0.536, 0.0603], ["Se", 0.5449, 0.2022, 0.994], ["Se", 0.5487, 0.2049, 0.1239], ["Mo", 0.0466, 0.8688, 0.0605], ["Se", 0.7141, 0.538, 0.9956], ["Se", 0.7127, 0.5351, 0.1255], ["Mo", 0.0465, 0.3697, 0.0597], ["Se", 0.7124, 0.0346, 0.9946], ["Se", 0.7163, 0.0413, 0.1235], ["O", 0.6566, 0.1116, 0.7784], ["O", 0.8093, 0.4467, 0.589], ["O", 0.9267, 0.6079, 0.6908], ["Hf", 0.5766, 0.6271, 0.3891], ["O", 0.4003, 0.493, 0.8221], ["Hf", 0.7956, 0.171, 0.6438], ["O", 0.0571, 0.7258, 0.6093], ["O", 0.5518, 0.5947, 0.4691], ["Ta", 0.242, 0.7351, 0.5699], ["Ta", 0.8386, 0.5054, 0.4417], ["Ta", 0.4405, 0.4504, 0.6419], ["O", 0.8493, 0.6844, 0.4858], ["O", 0.9075, 0.2088, 0.4808], ["O", 0.8268, 0.5023, 0.2766], ["Hf", 0.3276, 0.9547, 0.3763], ["Hf", 0.2008, 0.0049, 0.7776], ["O", 0.3406, 0.9644, 0.804], ["O", 0.5301, 0.1648, 0.5025], ["Hf", 0.0323, 0.8357, 0.6722], ["O", 0.1497, 0.2793, 0.4327], ["O", 0.9637, 0.3701, 0.6558], ["O", 0.1597, 0.3793, 0.5342], ["O", 0.7577, 0.7251, 0.2564], ["Hf", 0.1306, 0.1, 0.4624], ["Hf", 0.1716, 0.6791, 0.4453], ["O", 0.3285, 0.5354, 0.629], ["O", 0.5983, 0.5297, 0.3236], ["O", 0.4631, 0.7731, 0.8666], ["Ta", 0.0074, 0.1579, 0.7397], ["O", 0.877, 0.684, 0.7881], ["O", 0.9456, 0.2025, 0.5891], ["O", 0.0694, 0.9571, 0.6026], ["O", 0.4766, 0.7507, 0.4189], ["Hf", 0.8288, 0.0522, 0.5331], ["Ta", 0.7072, 0.2883, 0.7582], ["O", 0.7252, 0.8649, 0.7816], ["O", 0.2873, 0.2165, 0.781], ["O", 0.5932, 0.7781, 0.3321], ["Ta", 0.0672, 0.3688, 0.4756], ["O", 0.7807, 0.0341, 0.3388], ["O", 0.4585, 0.1603, 0.6085], ["O", 0.6969, 0.4319, 0.4936], ["Hf", 0.6657, 0.5904, 0.5303], ["Hf", 0.7095, 0.7863, 0.6333], ["O", 0.0206, 0.2527, 0.7952], ["O", 0.3269, 0.8813, 0.4517], ["Hf", 0.6277, 0.9408, 0.7381], ["O", 0.6893, 0.1973, 0.2972], ["O", 0.959, 0.9975, 0.5105], ["O", 0.9353, 0.797, 0.3346], ["O", 0.9762, 0.4795, 0.4783], ["O", 0.3012, 0.0917, 0.4244], ["O", 0.4351, 0.3194, 0.6884], ["O", 0.5679, 0.7916, 0.6793], ["O", 0.9589, 0.0067, 0.266], ["O", 0.6711, 0.9625, 0.234], ["Hf", 0.918, 0.8023, 0.4165], ["Hf", 0.4831, 0.993, 0.6104], ["O", 0.2489, 0.1292, 0.5262], ["O", 0.5688, 0.3267, 0.7722], ["O", 0.8634, 0.8318, 0.6797], ["O", 0.4488, 0.8561, 0.5523], ["O", 0.0043, 0.994, 0.7595], ["O", 0.2303, 0.9807, 0.3179], ["O", 0.1617, 0.6673, 0.8238], ["O", 0.6991, 0.1217, 0.4133], ["Hf", 0.2589, 0.1132, 0.6148], ["O", 0.7396, 0.7531, 0.8625], ["O", 0.2415, 0.7514, 0.3686], ["O", 0.6938, 0.444, 0.8707], ["O", 0.7614, 0.5983, 0.3932], ["O", 0.2099, 0.2316, 0.3239], ["Hf", 0.4954, 0.7434, 0.5019], ["Hf", 0.539, 0.9995, 0.2691], ["O", 0.0849, 0.8999, 0.4682], ["Ta", 0.3232, 0.8168, 0.8465], ["O", 0.4001, 0.8037, 0.2679], ["O", 0.5788, 0.6952, 0.5613], ["O", 0.8057, 0.3804, 0.3893], ["O", 0.7275, 0.2879, 0.6867], ["Hf", 0.3803, 0.7116, 0.3337], ["O", 0.1216, 0.5498, 0.5958], ["Ta", 0.8851, 0.8352, 0.8127], ["O", 0.2831, 0.6504, 0.5086], ["Hf", 0.3557, 0.6616, 0.6961], ["O", 0.1136, 0.7276, 0.5174], ["O", 0.272, 0.8547, 0.9056], ["O", 0.4439, 0.0745, 0.2319], ["O", 0.4949, 0.9565, 0.3511], ["O", 0.2079, 0.029, 0.6879], ["O", 0.1115, 0.8182, 0.742], ["O", 0.0012, 0.667, 0.4147], ["O", 0.604, 0.5702, 0.7777], ["O", 0.6133, 0.5872, 0.6522], ["O", 0.1155, 0.2684, 0.6859], ["O", 0.2873, 0.9362, 0.5714], ["Hf", 0.3454, 0.035, 0.4964], ["O", 0.1664, 0.5989, 0.7174], ["Hf", 0.7625, 0.9005, 0.2787], ["Hf", 0.0787, 0.0138, 0.3209], ["O", 0.3896, 0.4982, 0.7163], ["O", 0.1649, 0.5052, 0.4181], ["Ta", 0.9555, 0.5251, 0.633], ["O", 0.7484, 0.8166, 0.4101], ["O", 0.7469, 0.9688, 0.6031], ["O", 0.6739, 0.1508, 0.5812], ["O", 0.8755, 0.4267, 0.7786], ["O", 0.5918, 0.0295, 0.6741], ["O", 0.3828, 0.5301, 0.3618], ["O", 0.6653, 0.9258, 0.4854], ["O", 0.0615, 0.9186, 0.8396], ["O", 0.4547, 0.7722, 0.7657], ["O", 0.3335, 0.7934, 0.641], ["Ta", 0.7789, 0.6221, 0.3072], ["Hf", 0.1847, 0.3857, 0.3602], ["Hf", 0.6524, 0.9298, 0.4012], ["O", 0.5392, 0.4206, 0.5744], ["O", 0.0197, 0.0097, 0.3945], ["Ta", 0.7971, 0.2185, 0.3548], ["Hf", 0.033, 0.6169, 0.7639], ["O", 0.8298, 0.0855, 0.7092], ["O", 0.2118, 0.5327, 0.3038], ["Hf", 0.5634, 0.7064, 0.8234], ["Hf", 0.6198, 0.2956, 0.5599], ["Hf", 0.1281, 0.3632, 0.6153], ["O", 0.9864, 0.3007, 0.3456], ["Ta", 0.4361, 0.3829, 0.7608], ["O", 0.268, 0.2902, 0.6086], ["O", 0.8178, 0.732, 0.5775], ["Hf", 0.0019, 0.8208, 0.5422], ["H", 0.3025, 0.2577, 0.3166], ["H", 0.3514, 0.0263, 0.2208], ["H", 0.1385, 0.5376, 0.2877], ["H", 0.7745, 0.4044, 0.2747], ["H", 0.7115, 0.4359, 0.9072], ["H", 0.3088, 0.4606, 0.8335], ["H", 0.6959, 0.5869, 0.7741], ["H", 0.7234, 0.5385, 0.8667]]}, "structure_after_r2scan": {"lattice_angstrom": [[11.46, 0.0, 0.0], [-5.73, 9.924, 0.0], [0.0, 0.0, 25.418]], "sites_fractional": [["Mo", 0.2839, 0.7282, 0.0562], ["Se", 0.9502, 0.3947, 0.9906], ["Se", 0.9503, 0.3935, 0.1216], ["Mo", 0.4505, 0.0601, 0.056], ["Se", 0.1161, 0.7256, 0.9906], ["Se", 0.1167, 0.7277, 0.1217], ["Mo", 0.2833, 0.2278, 0.0556], ["Se", 0.9489, 0.893, 0.9901], ["Se", 0.9498, 0.8939, 0.1211], ["Mo", 0.4496, 0.5608, 0.0564], ["Se", 0.117, 0.2279, 0.9901], ["Se", 0.117, 0.2276, 0.1211], ["Mo", 0.618, 0.8947, 0.0572], ["Se", 0.2837, 0.5619, 0.9905], ["Se", 0.2829, 0.5607, 0.1215], ["Mo", 0.6166, 0.3939, 0.056], ["Se", 0.2833, 0.0597, 0.9903], ["Se", 0.2811, 0.0595, 0.12], ["Mo", 0.7828, 0.7271, 0.0562], ["Se", 0.4502, 0.3949, 0.9905], ["Se", 0.4496, 0.3935, 0.1214], ["Mo", 0.9509, 0.061, 0.0556], ["Se", 0.616, 0.7277, 0.9912], ["Se", 0.6166, 0.7268, 0.1221], ["Mo", 0.7842, 0.2276, 0.0559], ["Se", 0.453, 0.894, 0.9915], ["Se", 0.4507, 0.8946, 0.1221], ["Mo", 0.9502, 0.5606, 0.0566], ["Se", 0.6168, 0.2267, 0.9907], ["Se", 0.6176, 0.2275, 0.1212], ["Mo", 0.1153, 0.8921, 0.0554], ["Se", 0.7843, 0.5611, 0.9911], ["Se", 0.7827, 0.5603, 0.1217], ["Mo", 0.1169, 0.3943, 0.0558], ["Se", 0.7831, 0.06, 0.9906], ["Se", 0.7864, 0.0626, 0.1214], ["O", 0.6423, 0.1047, 0.7833], ["O", 0.787, 0.4437, 0.5927], ["O", 0.9065, 0.6053, 0.6925], ["Hf", 0.5559, 0.622, 0.3899], ["O", 0.3945, 0.4725, 0.8278], ["Hf", 0.7771, 0.1601, 0.6488], ["O", 0.0371, 0.7211, 0.6105], ["O", 0.5347, 0.592, 0.4703], ["Ta", 0.2229, 0.7296, 0.571], ["Ta", 0.8188, 0.5015, 0.4436], ["Ta", 0.4189, 0.4469, 0.6416], ["O", 0.8284, 0.6781, 0.4869], ["O", 0.8817, 0.2035, 0.4847], ["O", 0.8081, 0.4986, 0.2761], ["Hf", 0.309, 0.9485, 0.3778], ["Hf", 0.1869, 0.0003, 0.7769], ["O", 0.3279, 0.9692, 0.8035], ["O", 0.5129, 0.1583, 0.5058], ["Hf", 0.0135, 0.8314, 0.6732], ["O", 0.1262, 0.2712, 0.4344], ["O", 0.9382, 0.3615, 0.6555], ["O", 0.1345, 0.3734, 0.5358], ["O", 0.7401, 0.7233, 0.2591], ["Hf", 0.1161, 0.0951, 0.4633], ["Hf", 0.152, 0.6727, 0.4464], ["O", 0.3081, 0.5306, 0.6298], ["O", 0.5808, 0.5269, 0.3251], ["O", 0.4587, 0.7605, 0.8538], ["Ta", 0.9961, 0.1518, 0.743], ["O", 0.8684, 0.6795, 0.7901], ["O", 0.9271, 0.1893, 0.5931], ["O", 0.0515, 0.9523, 0.6035], ["O", 0.4567, 0.7459, 0.4205], ["Hf", 0.8109, 0.0458, 0.536], ["Ta", 0.6854, 0.2797, 0.7645], ["O", 0.6999, 0.842, 0.7868], ["O", 0.2516, 0.2105, 0.7774], ["O", 0.5722, 0.7726, 0.3332], ["Ta", 0.044, 0.3604, 0.4767], ["O", 0.7607, 0.029, 0.3408], ["O", 0.4407, 0.1538, 0.6116], ["O", 0.6792, 0.4264, 0.4967], ["Hf", 0.6449, 0.5836, 0.5317], ["Hf", 0.6869, 0.7772, 0.6359], ["O", 0.994, 0.2377, 0.7989], ["O", 0.3073, 0.8748, 0.4532], ["Hf", 0.6066, 0.9301, 0.7434], ["O", 0.6678, 0.1901, 0.2993], ["O", 0.9412, 0.9931, 0.5115], ["O", 0.9194, 0.791, 0.3361], ["O", 0.9573, 0.4757, 0.4792], ["O", 0.283, 0.0858, 0.4275], ["O", 0.4105, 0.3131, 0.6875], ["O", 0.5513, 0.7784, 0.686], ["O", 0.9372, 0.0014, 0.2685], ["O", 0.653, 0.9634, 0.2345], ["Hf", 0.8987, 0.7978, 0.4176], ["Hf", 0.4682, 0.9877, 0.6131], ["O", 0.2309, 0.1216, 0.5281], ["O", 0.5344, 0.3054, 0.7716], ["O", 0.8437, 0.8256, 0.6804], ["O", 0.4308, 0.8535, 0.553], ["O", 0.9824, 0.9804, 0.7609], ["O", 0.2141, 0.9765, 0.3199], ["O", 0.1492, 0.6676, 0.8224], ["O", 0.6754, 0.1143, 0.4152], ["Hf", 0.241, 0.1093, 0.6159], ["O", 0.7429, 0.7446, 0.8699], ["O", 0.2217, 0.7455, 0.3699], ["O", 0.675, 0.4131, 0.864], ["O", 0.7433, 0.5935, 0.3941], ["O", 0.1871, 0.2246, 0.3264], ["Hf", 0.477, 0.7383, 0.5035], ["Hf", 0.5172, 0.9975, 0.2673], ["O", 0.064, 0.8936, 0.4695], ["Ta", 0.3211, 0.8142, 0.8386], ["O", 0.3812, 0.7997, 0.268], ["O", 0.5547, 0.6852, 0.5637], ["O", 0.781, 0.3741, 0.3916], ["O", 0.706, 0.273, 0.6936], ["Hf", 0.3599, 0.7077, 0.3334], ["O", 0.1018, 0.5458, 0.5973], ["Ta", 0.8786, 0.8304, 0.816], ["O", 0.2641, 0.6451, 0.5104], ["Hf", 0.3336, 0.6603, 0.6979], ["O", 0.0962, 0.7253, 0.5187], ["O", 0.2995, 0.856, 0.9025], ["O", 0.4333, 0.0802, 0.2299], ["O", 0.4738, 0.9498, 0.3511], ["O", 0.1885, 0.0256, 0.6888], ["O", 0.0971, 0.8139, 0.7416], ["O", 0.9828, 0.6628, 0.4167], ["O", 0.5891, 0.5605, 0.7754], ["O", 0.5943, 0.5774, 0.6529], ["O", 0.0954, 0.2686, 0.6886], ["O", 0.2704, 0.9313, 0.574], ["Hf", 0.3288, 0.028, 0.4991], ["O", 0.1369, 0.586, 0.7137], ["Hf", 0.7406, 0.8978, 0.2796], ["Hf", 0.0594, 0.0058, 0.3215], ["O", 0.3701, 0.4953, 0.7183], ["O", 0.146, 0.4996, 0.4199], ["Ta", 0.9366, 0.5214, 0.6354], ["O", 0.7289, 0.8113, 0.4101], ["O", 0.7217, 0.9579, 0.6048], ["O", 0.6574, 0.1471, 0.5856], ["O", 0.8551, 0.4241, 0.7817], ["O", 0.5756, 0.0165, 0.6769], ["O", 0.362, 0.5252, 0.3631], ["O", 0.6476, 0.9181, 0.487], ["O", 0.0548, 0.9161, 0.8413], ["O", 0.4097, 0.7978, 0.758], ["O", 0.3166, 0.7874, 0.6418], ["Ta", 0.7612, 0.6173, 0.3083], ["Hf", 0.1639, 0.3809, 0.3616], ["Hf", 0.6316, 0.9243, 0.4025], ["O", 0.5153, 0.4124, 0.575], ["O", 0.0041, 0.0048, 0.3953], ["Ta", 0.7741, 0.213, 0.357], ["Hf", 0.015, 0.6109, 0.7647], ["O", 0.8163, 0.0757, 0.713], ["O", 0.1904, 0.5264, 0.3048], ["Hf", 0.5688, 0.6824, 0.8331], ["Hf", 0.6008, 0.29, 0.5633], ["Hf", 0.1062, 0.3579, 0.6175], ["O", 0.9643, 0.2974, 0.3504], ["Ta", 0.412, 0.3723, 0.7603], ["O", 0.2449, 0.2841, 0.6094], ["O", 0.7962, 0.7278, 0.578], ["Hf", 0.981, 0.8159, 0.5435], ["H", 0.2778, 0.2541, 0.3143], ["H", 0.3721, 0.0706, 0.202], ["H", 0.1187, 0.5297, 0.2863], ["H", 0.7533, 0.402, 0.2708], ["H", 0.6551, 0.3873, 0.9004], ["H", 0.3077, 0.4399, 0.8441], ["H", 0.6788, 0.5819, 0.7644], ["H", 0.7547, 0.5011, 0.8655]]}, "definitions": "The barrier for holes is the channel's valence edge less the insulator's, and that for electrons is the insulator's conduction edge less the channel's. By our own rule, the glass's valence edge passes over one filled level for every 20 anions, which in oxides usually puts it 0.2 to 0.7 eV under the highest, and with nitrogen can put it further. Its conduction edge passes over up to as many empty levels that are spread over fewer than ten atoms.", "run_times": ["r²SCAN and HSE06 on the channel in our DFT code, 2 runs (3 to 12 atoms): 10 to 58 s each on 16 vCPUs (AMD EPYC).", "melt, quench and vibrations of the glass with PET-MAD, 6 runs (104 atoms): 1,465 to 3,469 s each on 4 vCPUs (AMD EPYC, Intel Xeon).", "r²SCAN relaxation of the glass in our DFT code, 6 runs (104 atoms): 164 to 480 s each on 16 vCPUs (AMD EPYC).", "levels of the glass in our DFT code, once with HSE06 and twice with dielectric-dependent PBE0, 6 runs (104 atoms): 425 to 805 s each on 16 vCPUs (AMD EPYC, Intel Xeon).", "melt and quench of the film with PET-MAD, 16 runs (138 atoms): 1,386 to 2,705 s each on 4 vCPUs (AMD EPYC, Intel Xeon).", "relaxation of the sheet on the film with PET-MAD and D3, 16 runs (174 atoms): 531 to 1,903 s each on 4 vCPUs (AMD EPYC).", "r²SCAN+rVV10 relaxation of the stack in our DFT code, 16 runs (174 atoms): 108 to 209 s each on 16 vCPUs (AMD EPYC, Intel Xeon)."]}